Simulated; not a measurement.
{"formula": "ZnGa2O4", "space_group": "Fd-3m", "property": "the elastic constants, and the bulk, shear and Young's moduli", "method": {"name": "small strains, starting from the crystal as relaxed in r²SCAN+D3", "program": "our DFT code", "run_in": "r²SCAN+D3", "as_run": ["Our DFT code strained the relaxed crystal, in r²SCAN+D3."], "in_general": "The cell is strained slightly along each independent direction, its atoms are relaxed, and the elastic constants are read from the stresses, in the ground state's own method and magnetic order. The moduli are Hill's means for a dense polycrystal at 0 K. They say how a perfect crystal gives at first, and nothing of when it yields or breaks. Our DFT code, VASP or ABINIT gives the forces and stresses, and our own scripts fit the constants to them. Outside our DFT code they also relax the atoms, and they correct VASP's stress for its cutoff."}, "notes": ["Our DFT code strained the relaxed crystal, in r²SCAN+D3."], "structure": {"origin_choice": 2, "cell": {"a": 8.305}, "sites": [["Zn", "8a", 0.125, 0.125, 0.125], ["Ga", "16d", 0.5, 0.5, 0.5], ["O", "32e", 0.2615, 0.2615, 0.2615]], "relaxed_in": "r²SCAN+D3", "starting_structure": "a calculated one from the Materials Project"}, "values": {"bulk_modulus_in_GPa": 202, "shear_modulus_in_GPa": 88, "Young's_modulus_in_GPa": 230}, "notes_on_the_results": {"notes": ["Elastic constants in GPa (atoms relaxed under strains of about 1%): C₁₁ = 275, C₁₂ = 165, C₄₄ = 119.", "A polycrystal, by Hill's mean: bulk modulus 202 GPa, shear modulus 87.7 GPa, Young's modulus 230 GPa, Poisson's ratio 0.31."]}, "run_times": {"this_calculation": ["Our DFT code, r²SCAN+D3 relaxation in a fixed cell for the elastic constants, 2 runs (14 atoms, 5×5×5 k-mesh): 30 s (5 steps) and 39 s (4 steps) on 16 vCPUs.", "Our DFT code, r²SCAN+D3 relaxation in a fixed cell for the elastic constants (14 atoms, 5×5×5 k-mesh, 1 step): 6 s on 4 vCPUs (Intel Xeon).", "Together these used 19 vCPU-minutes."]}}